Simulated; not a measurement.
{"fragment": "Al(dmap)I2", "formula": "AlC5H12NOI2", "abbreviations": {"dmap": "1-dimethylamino-2-propoxide, C5H12NO"}, "face": "NiAl(100)", "about": "Part of a network of reactions for the thermal atomic layer deposition of NiAl on itself. The slab was cut from the crystal at rev-vdW-DF2's lattice (a = 2.881 Å), and is 8.6 Å thick, with its lowest 57% of atoms held and Al outermost. In rev-vdW-DF2 its surface energy is 26% above that of the lowest face that was tried, (110), at chemical potentials midway between those of the film's equilibria with its two neighbouring solids. In rev-vdW-DF2's tests of this slab with Cl, CO and an adatom, a finer k-mesh than the energies' moved an energy of adsorption by up to 0.02 eV (1.4%), a wider cell (where the site was the same) by 0.007 eV (0.4%), and more held layers by 0.03 eV (1.9%), where the percentages are of those energies' mean size.", "method": "Plane-wave PAW DFT. rev-vdW-DF2 made the structures and vibrations, from starts that learned potentials proposed, and r²SCAN+rVV10, optB88-vdW and RPBE are single points on those structures. optB88-vdW is close kin to rev-vdW-DF2, so their agreement shows little, and RPBE has no dispersion, so it binds large fragments too weakly. A star marks what is adsorbed. Each fragment is alone in its cell on a clean face, where a film that grows is crowded and rough. Energies are electronic, with no zero-point energy unless they say so. The slab is Al72Ni54, with its lowest 72 atoms held, in a cell of 1.49 nm² by 30 Å, with a dipole correction. Its k-mesh is 2×2 shifted for structures and 3×3 shifted for energies, which are extrapolated from a Gaussian smearing of 0.2 eV. Each energy had a search for lower electronic states. rev-vdW-DF2's also tested for a magnet, and the other methods have spin only where it found one. Free molecules and solids were relaxed in rev-vdW-DF2 too, in cells and meshes of their own, and each method has one cutoff for them and the slab. Atoms count as bonded within 1.22 times the sum of their covalent radii plus 0.1 Å, and hollows of different stacking aren't told apart. Wavenumbers are with the slab held still, so by the reduced mass the stretch of a bond to one of its atoms is too low, by up to about half where that atom is much the lighter.", "search": "The learned potential PET-MAD relaxed 112 starts, which were made by docking it at random sites. It then tried 96 changes to the lowest. Another learned potential relaxed 144 more starts. DFT relaxed 6 of the proposed structures. Its state came from none of those searches' starts, but from a second search or a saddle's descent.", "known_errors": ["Against 9 binding energies of H, O and small molecules on Ru, Rh and Ir, derived from measurements, the mean absolute error was 0.33 eV (29% of the mean size) in rev-vdW-DF2, 0.49 (43%) in r²SCAN+rVV10, 0.33 (29%) in optB88-vdW and 0.29 (25%) in RPBE. In rev-vdW-DF2, all of them were too strong. RPBE's error is mostly that of NH₃ and two alkanes, which it binds too weakly or not at all. In rev-vdW-DF2, 7 differences between them of over 0.2 eV (0.61 on average) were 25% off, and 100% had the right sign. So rev-vdW-DF2 missed our pass mark (0.2 eV and 25%, with differences under 50% off and 85% right in sign). Trends between faces are barely tested. No measured case had a halogen, a precursor or a large ligand, or was on Mo or a compound.", "In all 26 whole reactions that were checked against tabulated enthalpies (of metal halides, carbonyls and RuO₄), all four methods put the way from the gaseous precursor to the film too far uphill, by a mean 1.6 to 1.9 eV a molecule (47% to 57% of the mean size). Their spread doesn't show this error, and how it's shared among the steps is unknown.", "A random 75 early fragments were searched again, about three times as hard and from another seed. In rev-vdW-DF2 that found a state over 0.1 eV lower (3% of a mean formation energy) in 6 of them, by at most 0.8 eV. The larger ones among them had had about 50 to 65 starts on PET-MAD, where later ones have 112."], "first_starts_that_became_something_else_on_PET-MAD": {"Al(dmap)I* + I*": 80, "Al(dmap)* + 2 I*": 8}, "adsorption_energy_eV": {"reaction": "Al(dmap)I2(g) → Al(dmap)I2*", "rev-vdW-DF2": -2.94, "r²SCAN+rVV10": -3.08, "optB88-vdW": -3.07, "RPBE": -1.19, "range": "1.89 eV, 74% of their mean size (0.14 eV without RPBE)", "signs": "agree"}, "formation_energy_eV": {"reaction": "Al(solid) + 5 CH4(g) + H2O(g) + NH3(g) + 2 HI(g) → Al(dmap)I2* + 7.5 H2(g)", "rev-vdW-DF2": -2.15, "r²SCAN+rVV10": -1.97, "optB88-vdW": -2.62, "RPBE": 1.18, "range": "3.80 eV, 192% of their mean size (0.65 eV without RPBE)", "signs": "differ, but only by RPBE's"}, "desorption": {"about": "Whole, by detailed balance with an ideal gas, assuming that every collision sticks with no barrier, on 15 sites a nm². It may react sooner. The adsorbate's atoms vibrate harmonically on a rigid slab, with imaginary modes and those under 50 cm⁻¹ raised to that, which understates the entropy of what is loosely bound.", "°C": [200, 300, 400], "rev-vdW-DF2_zero_point_change_on_adsorbing_eV": -0.03, "free_energy_of_adsorption_at_10_Pa_eV": {"rev-vdW-DF2": [-1.46, -1.16, -0.86], "r²SCAN+rVV10": [-1.6, -1.3, -1.0], "optB88-vdW": [-1.59, -1.29, -0.99], "RPBE": [0.29, 0.59, 0.89]}, "log10_rate_constant_per_s": {"rev-vdW-DF2": [-11.9, -6.6, -2.9], "r²SCAN+rVV10": [-13.5, -7.9, -3.9], "optB88-vdW": [-13.3, -7.7, -3.8], "RPBE": [6.7, 8.7, 10.2], "range": [20.2, 16.6, 14.1], "range_without_RPBE": [1.6, 1.3, 1.0]}}, "in_rev-vdW-DF2": {"bonded": "Al to 2 Al; O to 1 Al; N to 1 Al; I to 1 Al", "bonds_to_the_slab_Å": {"Al1–Al(s)": [2.52, 3.0], "O8–Al(s)": [1.9], "N12–Al(s)": [2.22], "I21–Al(s)": [2.82]}, "own_bonds_Å": {"C2–C6": 1.52, "Al1–O8": 1.88, "C6–O8": 1.46, "C6–C9": 1.54, "C9–N12": 1.51, "N12–C13": 1.49, "N12–C17": 1.49, "Al1–I21": 2.83, "Al1–I22": 2.55}, "bader_charge_e": -1.55, "bader_charges_e": {"Al1": 1.05, "C2": 0.02, "C6": 0.44, "O8": -1.45, "C9": 0.26, "N12": -1.09, "C13": 0.26, "C17": 0.27, "I21": -0.74, "I22": -0.73}, "work_function_eV": {"clean": 4.24, "with_it": 3.83}, "largest_move_of_a_slab_atom_Å": 0.28, "wavenumbers_cm-1": "23 32 33 54 72 82 86 104 121 146 158 169 196 214 231 246 262 285 320 330 371 405 418 450 486 502 572 806 833 879 893 951 991 1019 1074 1081 1117 1131 1164 1204 1254 1275 1315 1349 1362 1386 1399 1418 1422 1426 1431 1441 1443 1448 2730 2877 2913 2916 2934 2945 2990 2991 3015 3017 3021 3024", "poses_and_their_eV_above_it_on_the_structures_mesh": [["Al to 2 Al; O to 1 Al; N to 1 Al; I to 1 Al", 0.0], ["O to 1 Al; I to 1 Al", 1.46]], "structure_Å": "Al1 0.00 0.00 2.33; C2 -2.55 1.86 3.88; H3 -3.14 2.65 4.38; H4 -1.81 1.47 4.59; H5 -3.24 1.05 3.60; C6 -1.89 2.42 2.64; H7 -2.69 2.79 1.97; O8 -1.23 1.35 1.89; C9 -0.91 3.59 2.90; H10 0.06 3.36 2.42; H11 -0.72 3.68 3.99; N12 -1.34 4.95 2.41; C13 -0.32 5.90 2.94; H14 -0.58 6.93 2.64; H15 -0.30 5.85 4.05; H16 0.67 5.64 2.55; C17 -2.64 5.32 3.03; H18 -3.44 4.67 2.65; H19 -2.57 5.25 4.13; H20 -2.89 6.35 2.75; I21 -1.68 -2.24 2.80; I22 1.15 0.62 4.52; Al(s) -1.35 1.29 -0.01; Al(s) 0.72 -0.71 0.02; Al(s) -1.38 5.24 0.21; Al(s) -1.40 -2.77 0.05"}, "doubts": ["Some of these results are doubtful; see the notes after them."], "notes_on_the_results": {"doubts": ["In DFT 4 of its 6 starts didn't stay whole, and the lowest of those became Al(dmap)I* + I*, so this minimum may be a high and short-lived one, whose energy is no guide to how strongly the face binds it."]}, "run_times": ["a search for a fragment's poses with the learned potential PET-MAD (148 atoms): 1,100 s on 16 vCPUs (Intel Xeon).", "relaxations with a learned potential, and not DFT (148 atoms): 21 s on one shared H100.", "rev-vdW-DF2 relaxation of a slab, 7 runs (126 to 148 atoms): 69 to 1,027 s each on 16 vCPUs (AMD EPYC, Intel Xeon).", "rev-vdW-DF2 single point on a slab, with a search for lower electronic states, 3 runs (126 to 148 atoms): 56 to 1,835 s each on 16 vCPUs (Intel Xeon).", "r²SCAN+rVV10 single point on a slab, with a search for lower electronic states, 2 runs (126 to 148 atoms): 351 to 380 s each on 16 vCPUs (AMD EPYC).", "optB88-vdW single point on a slab, with a search for lower electronic states, 2 runs (126 to 148 atoms): 226 to 435 s each on 16 vCPUs (Intel Xeon).", "RPBE single point on a slab, with a search for lower electronic states, 2 runs (126 to 148 atoms): 76 to 115 s each on 16 vCPUs (AMD EPYC).", "rev-vdW-DF2 force constants of an adsorbate by finite differences in the DFT code, 4 runs (148 atoms): 1,011 to 1,567 s each on 16 vCPUs (AMD EPYC, Intel Xeon)."]}